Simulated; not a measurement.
{"formula": "La6Ga2Sn", "space_group": "Immm", "property": "magnetic ground state among collinear orders", "method": {"name": "r²SCAN", "program": "dft", "known_error": "On metals with no moment on V to Ni or in an f shell in our tests, it told rightly whether a magnet has a net moment or is an antiferromagnet in 4 of 7, gave moments to 7 of 18 that have no magnetic order, and made weak magnets' moments several times too large. Its competing phases and elements may have used any of our builds. Put on one zero, their energies agreed within 0.13 meV per atom in nine of ten, but about one magnetic run in fifty ended in another state."}, "notes": ["The moments are spins alone, and a site's is that within a sphere whose radius is about 0.4 of its atom's shortest bond.", "A label such as La1 counts that element's sites, in the structure's order.", "The values with spin–orbit coupling rest on a further run, with no atom moved and the spins started along c. All the others leave it out.", "The polarisation is averaged over about 0.1 eV."], "caution": "Some of these results are doubtful; see the notes after them.", "values": {"magnetic_order": "ferromagnetic", "kind_of_order_is_decided_in_this_method": false, "net_moment_μB_per_formula_unit": 0.62, "magnetisation_T": 0.025, "site_moments_μB": {"La1": 0.04, "La2": 0.05, "La3": 0.04, "Sn1": -0.05}, "spin_polarisation_at_fermi_level_percent": 17, "with_spin_orbit": {"net_spin_moment_μB_per_formula_unit": 0.67}, "without_it_on_the_same_k_points": {"net_spin_moment_μB_per_formula_unit": 0.66}, "list_of_orders": [{"order": "parallel spins", "energy_meV_per_magnetic_atom": 0}, {"order": "no moments", "energy_meV_per_magnetic_atom": 1.7}]}, "structure": {"cell": {"a": 10.097, "b": 10.525, "c": 11.046}, "sites": [["La", "8l", 0, 0.2979, 0.2341], ["La", "8m", 0.2067, 0, 0.1754], ["La", "8n", 0.2775, 0.3198, 0], ["Ga", "4g", 0, 0.1297, 0], ["Ga", "4i", 0, 0, 0.3831], ["Sn", "2b", 0, 0.5, 0.5], ["Sn", "2d", 0.5, 0, 0.5]], "relaxed_in": "r²SCAN", "starting_structure": "a calculated one from the Alexandria database"}, "ground_state": {"method": "r²SCAN", "program": "dft", "energy_above_hull_meV_per_atom": 55}, "notes_on_the_results": {"notes": ["By their coarse meshes of k-points, the list's energies can be several meV off.", "The magnetic order is undecided, since the lowest states are too close to rank with confidence. One of them has no moments, and the values are for another. DFT often gives a metal weak moments that the real one lacks, so this one's may not be real.", "This is the lowest state found from eight collinear starts. The list's distances and energies, per La, are from rougher runs with fewer k-points, on the structure relaxed from parallel spins. With the full k-points, and relaxed only where that promised a gain, the best other state lies 1.2 meV per La higher."]}}